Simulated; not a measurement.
{"molecule": "SiH2(NH2)", "what": "The cross section and rate for the ionisation of amidodihydridosilicon by electrons, with its polarisability, in the gas", "formula": "H4NSi", "ligands": {"NH2": "amido"}, "about": "Each species is calculated as one molecule in vacuum, in its lowest form found. Molecules are chosen to fill series, and some have never been made.", "series": ["The ions of MH2(NH2), in the gas", "The ions of Si(NH2)X2, in the gas", "The ions of SiH2X, in the gas", "The ions of SiHₙ(NH2), in the gas", "The ions of SiH₃₋ₙ(NH2)ₙ, in the gas", "The ions of SiH2(NH2)ₙ, in the gas"], "method": {"structure": "The lowest form found of the neutral, a doublet, from starts that the learned potential OrbMol-v2 proposed. It was relaxed in ωB97X-D3(BJ), in PySCF.", "cross_section": "The binary-encounter-Bethe (BEB) model of Kim and Rudd (Phys. Rev. A 50, 3954), a formula with no fitted constant, on the binding and kinetic energies of Hartree–Fock orbitals from PySCF 2.15.1. Those are in def2-TZVP. The level with the largest share (97%) of the orbital that ωB97X-D3(BJ)'s ion lacks is moved to ωB97M-V's vertical ionisation energy, as is any that lies above that, and the others keep Hartree–Fock's energies, which are often too deep. The rates depend strongly on those levels, so they're rougher than the peak. It's the total over all the ions that a collision gives, but leaves out excitation followed by autoionisation. Orbitals of like energies are listed together. Atoms beyond Ne have that basis uncontracted, and SBKJC core potentials, after Huo and Kim (Chem. Phys. Lett. 319, 576). Ionisation from those cores is left out.", "on_G₀W₀'s_levels": "The same sum, on ωB97X-D3(BJ)'s orbitals in that basis, with their binding energies from PySCF's G₀W₀ (density-fitted, by analytic continuation), and with no level moved. Each estimates a band of the photoelectron spectrum, without spin–orbit coupling, though beyond about 20 eV a real band often breaks up into satellites. Levels that DFT puts deeper than 40 eV only keep DFT's energies, and are marked so. A level's make-up is Löwdin's, in the free atoms' orbitals. Each spin has levels of its own, which only roughly stand for the ion's multiplets.", "dipole_and_polarisability": "ωB97M-V without its VV10 term, in PySCF, with all electrons in x2c-TZVPPall and diffuse functions. The polarisability is the electronic part alone, from the dipole in small static fields."}, "checks_against_measurements": ["On 13 measured peak cross sections of main-group molecules (etchants, CO2 and halides of Si, Ga, Ge and Sn), BEB on Hartree–Fock's levels is off by a mean of 1.54 Å² (20.6%), and it misses the limits that were set beforehand (20% in values, 50% in their differences, and 85% of those with the right sign). Its mean signed error is -9.8%, and its largest is 3.71 Å². Its differences between related molecules are 38% off, and 10 of the 11 that are clearly not zero have the right sign. On those 13, BEB on G₀W₀'s levels is off by 22.7%, and misses the limits too. On 7 more (alcohols, oxides of nitrogen and C2H2), which are too few to judge, the two are off by 12.5% and 20.6%, or 16.1% and 19.5% with a rough value for SiMe4.", "The rates, and the cross sections away from the peak, aren't checked.", "On 240 measured photoelectron bands up to 20 eV, of 50 small closed-shell molecules with no metal (matched in order), G₀W₀ is off by a mean of 0.24 eV (1.6%) and at most 1.0 eV, which passes the limit of 3% that was set beforehand. On 58 measured first bands of closed shells, many with heavy atoms, G₀W₀ is off by a mean of 0.15 eV (1.3%) and at most 0.5 eV, which passes the limit of 3% that was set beforehand. Radicals' aren't checked.", "On 16 measured polarisabilities (of hydrides, halides, three metallocenes and OsO4), ωB97M-V is off by a mean of 0.31 Å³ (3.6%), which passes the limit of 6% that was set beforehand, as do its trends. It had no case like this one, so this counts as unchecked."], "vertical_ionisation_energy_eV": {"ωB97M-V": 7.49, "PBE0-D3(BJ)": 7.67, "r²SCAN-D4": 7.69, "B2GP-PLYP-D3(BJ)": 7.55, "CCSD(T)": 7.54}, "Hartree–Fock_orbitals_[binding_eV,kinetic_eV,electrons]": [[8.3, 20.1, 1, "moved to the ionisation energy"], [11.3, 36.2, 1], [12.6, 15.6, 1], [12.7, 34.9, 1], [13.0, 15.8, 1], [14.4, 26.9, 1], [14.9, 29.7, 1], [18.0, 34.2, 2], [18.7, 20.9, 1], [19.5, 18.0, 1], [31.0, 48.2, 2], [422.9, 601.8, 2]], "BEB_cross_section_Å²": {"8 eV": 0.0873, "10 eV": 0.44, "12 eV": 0.774, "15 eV": 1.57, "20 eV": 3.07, "30 eV": 5.18, "50 eV": 6.65, "70 eV": 6.81, "100 eV": 6.44, "200 eV": 4.91, "500 eV": 2.8, "1000 eV": 1.67}, "its_peak": {"eV": 65, "Å²": 6.83}, "BEB_rate_coefficient_for_Maxwellian_electrons_m³_per_s": {"kT = 2 eV": {"value": 4.8e-16, "with_the_methods'_highest_and_lowest_ionisation_energies": [4.2e-16, 4.8e-16]}, "kT = 3 eV": {"value": 2.6e-15, "with_the_methods'_highest_and_lowest_ionisation_energies": [2.4e-15, 2.6e-15]}, "kT = 5 eV": {"value": 1.3e-14, "with_the_methods'_highest_and_lowest_ionisation_energies": [1.2e-14, 1.3e-14]}, "kT = 10 eV": {"value": 5.5e-14, "with_the_methods'_highest_and_lowest_ionisation_energies": [5.4e-14, 5.5e-14]}}, "on_G₀W₀'s_levels": {"G₀W₀_levels_[binding_eV,kinetic_eV,electrons,make-up]": [[7.8, 21.1, 1, "55% Si 3p, 21% N 2p"], [10.7, 36.0, 1, "83% N 2p"], [11.6, 34.8, 1, "76% N 2p"], [12.3, 15.8, 1, "61% H 1s, 34% Si 3p"], [12.6, 16.0, 1, "61% H 1s, 34% Si 3p"], [13.8, 28.7, 1, "37% N 2p, 34% H 1s"], [14.1, 30.4, 1, "42% N 2p, 30% H 1s"], [17.2, 34.9, 2, "64% N 2p, 30% H 1s"], [17.6, 19.8, 1, "36% N 2p, 34% Si 3s"], [18.0, 18.1, 1, "40% Si 3s, 31% N 2p"], [27.1, 49.0, 2, "62% N 2s, 26% H 1s"], [391.9, 601.4, 2, "100% N 1s", "DFT's"]], "BEB_cross_section_Å²": {"8 eV": 0.0314, "10 eV": 0.346, "12 eV": 0.714, "15 eV": 1.67, "20 eV": 3.34, "30 eV": 5.58, "50 eV": 7.12, "70 eV": 7.26, "100 eV": 6.85, "200 eV": 5.21, "500 eV": 2.95, "1000 eV": 1.77}, "its_peak": {"eV": 64, "Å²": 7.28}, "BEB_rate_coefficient_for_Maxwellian_electrons_m³_per_s": {"kT = 2 eV": 4.2e-16, "kT = 3 eV": 2.5e-15, "kT = 5 eV": 1.3e-14, "kT = 10 eV": 5.9e-14}, "agreement": "Its first level, at 7.79 eV, is 4% above ωB97M-V's vertical ionisation energy. Its peak is 7% above that on Hartree–Fock's levels, and its rate at kT = 3 eV is 3% below theirs."}, "in_ωB97M-V": {"dipole_moment_D": 1.51, "mean_polarisability_Å³": 6.58}, "atoms_in_ωB97X-D3(BJ)_Å": "Si 0.000 0.000 0.000; H 0.339 -1.429 -0.260; H 1.203 0.746 0.469; N -1.156 0.030 1.282; H -1.371 0.895 1.753; H -1.958 -0.581 1.258", "run_times": ["ωB97X-D3(BJ) relaxations of a neutral species, with its vibrations, and its single points in four functionals and with spin–orbit coupling, and its ions at that structure, its Hartree–Fock orbitals and its dipole in small fields, in PySCF (6 atoms): 122 s on 4 vCPUs (AMD EPYC).", "ωB97X-D3(BJ) single points of a neutral and its cation, with the neutral's Hartree–Fock orbitals and G0W0 levels, in PySCF (6 atoms): 20 s on 4 vCPUs (Intel Xeon)."]}